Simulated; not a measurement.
{"formula": "BaTiO3", "space_group": "P6_3/mmc", "property": "spin–orbit splittings at the band edges", "method": {"name": "r²SCAN with spin–orbit coupling", "program": "dft", "known_error": "In our tests on 11 semiconductors with no atom heavier than tellurium, r²SCAN's split-off energies were typically 5% under the measured ones (in Carrier and Wei, arXiv:cond-mat/0403409), while its gaps are usually too narrow, and its spin splittings have had only one test against measurement (Sakano et al., arXiv:1205.3005)."}, "notes": ["The bands, and so the gap, were made self-consistent with spin–orbit coupling, with no atom moved.", "The crystal has an inversion, which with time reversal keeps every level twofold, so no band's spins are split.", "The remaining notes are on the crystal's structure and ground state.", "A crystal with this formula and space group has been made, but this one began from another, predicted structure, and needn't have the same arrangement of atoms.", "The crystal lies 33 meV per atom above another structure of this formula, a measured one (COD 9016624) in space group R3m.", "The gap in r²SCAN is typically 20 to 30% too narrow, by our tests."], "values": {"r²SCAN_gap_without_the_coupling_eV": 2.25, "r²SCAN_gap_with_the_coupling_eV": 2.24, "valence_top_at": "Γ", "conduction_bottom_at": "Γ", "valence_spin_splitting_meV": 0, "valence_spin_splitting_coefficient_α_eV_Å": 0, "conduction_spin_splitting_meV": 0, "conduction_spin_splitting_coefficient_α_eV_Å": 0}, "measured": ["Measured on BaTiO3 (tetragonal, P4mm): band gap 3.26 eV (298 K).", "Measured on BaTiO3 (tetragonal, P4mm): band gap 3.3 eV.", "Measured on BaTiO3 (P4mm): band gap 3.23 eV."], "structure": {"cell": {"a": 5.757, "c": 9.467}, "sites": [["Ba", "2a", 0, 0, 0], ["Ba", "2c", "1/3", "2/3", 0.25], ["Ti", "4f", "1/3", "2/3", 0.6113], ["O", "6g", 0.5, 0, 0], ["O", "6h", 0.8149, 0.6298, 0.25]], "relaxed_in": "r²SCAN", "starting_structure": "a calculated one from the Alexandria database"}, "ground_state": {"method": "r²SCAN", "program": "dft", "energy_above_hull_meV_per_atom": 33, "magnetic_order": "none"}, "notes_on_the_results": {"notes": ["Without the coupling, neither edge is a threefold level that lies clear of the other bands, so no split-off energy is given."]}, "run_times": {"this_property": ["r²SCAN+SOC single point with band energies (20 atoms, 48 k-points, with a search for the band edges over many further k-points): 15 s on 16 vCPUs (AMD EPYC)."]}}